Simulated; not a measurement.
{"formula": "Cu10Sb3", "space_group": "P6_3/m", "property": "relaxed structure and formation energy", "method": {"name": "r²SCAN", "program": "dft", "known_error": "On compounds other than oxides and halides in our tests, it missed measured formation enthalpies by 0.06 eV per atom and volumes by 1.6% on average. Its competing phases and elements may have used any of our builds. Put on one zero, their energies agreed within 0.13 meV per atom in nine of ten, but about one magnetic run in fifty ended in another state."}, "notes": ["A learned potential took the relaxation's first steps, and DFT finished it. No distortion of lower symmetry was looked for, except any that an order of spins or orbitals brings, so the crystal may be unstable against one.", "The values with spin–orbit coupling rest on a further run, with no atom moved. All the others leave it out.", "The hull is built from a list of measured and predicted phases of these elements, in the same method. Most of those were relaxed by a learned potential and then loosely by DFT, which in a few left the potential's cell as it was.", "In our tests the cohesive energies of 22 transition metals missed by 0.4 eV per atom on average, and a compound carries its elements' errors in proportion.", "The states at the Fermi level are averaged over about 0.1 eV.", "A label such as Cu1 counts that element's sites, in the structure's order.", "The formation energy is relative to fcc Cu and rhombohedral Sb.", "Our list of phases has no other structure of this formula, so none was compared."], "values": {"formation_energy_eV_per_atom": 0.086, "energy_above_hull_meV_per_atom": 86, "cohesive_energy_eV_per_atom": 3.5, "band_gap_eV": 0.0, "states_at_fermi_level_per_eV_per_atom": 0.21, "unenhanced_sommerfeld_coefficient_mJ_per_K2_per_mol_of_atoms": 0.49, "density_g_per_cm3": 9.0, "volume_Å3_per_atom": 14.2, "magnetic_order": "none", "formation_energy_with_spin_orbit_eV_per_atom": 0.089, "band_gap_with_spin_orbit_eV": 0.0, "states_at_fermi_level_with_spin_orbit_per_eV_per_atom": 0.21, "dimensions_of_bonding": 3, "is_polar": false, "nearest_neighbours_Å": {"Cu–Cu": 2.55, "Cu–Sb": 2.69}, "neighbours": {"Cu1": "9 Cu (6 at 2.59 and 3 at 2.78 Å) and 3 Sb at 2.73 Å [anticuboctahedron]", "Cu2": "8 Cu at 2.58 to 2.96 Å and 4 Sb (2 at 2.69, 1 at 2.70 and 1 at 2.81 Å) [anticuboctahedron]", "Cu3": "8 Cu (6 at 2.55 to 2.59 and 2 at 2.96 to 3.04 Å) and 4 Sb (2 at 2.77, 1 at 2.80 and 1 at 2.82 Å) [anticuboctahedron]", "Cu4": "9 Cu at 2.55 to 3.04 Å and 3 Sb (2 at 2.72 and 1 at 2.88 Å) [anticuboctahedron]", "Sb": "12 Cu at 2.69 to 2.88 Å [anticuboctahedron]"}, "shortest_distances_of_other_pairs_Å": {"Sb–Sb": 3.88}, "lowest_mixture_of_other_formulas": [{"formula": "Cu", "share_of_atoms": 0.769}, {"formula": "Sb", "share_of_atoms": 0.231}], "energy_above_that_mixture_meV_per_atom": 86}, "structure": {"cell": {"a": 10.01, "c": 4.256}, "sites": [["Cu", "2c", "1/3", "2/3", 0.25], ["Cu", "6h", 0.0233, 0.4414, 0.25], ["Cu", "6h", 0.1652, 0.0492, 0.25], ["Cu", "6h", 0.5046, 0.2954, 0.25], ["Sb", "6h", 0.1067, 0.7432, 0.25]], "relaxed_in": "r²SCAN", "before_relaxation": {"source": "a calculated one from the Materials Project", "space_group": "P6_3/m", "cell": {"a": 10.077, "c": 4.302}, "sites": [["Cu", "2c", "1/3", "2/3", 0.25], ["Cu", "6h", 0.0235, 0.4411, 0.25], ["Cu", "6h", 0.1667, 0.0508, 0.25], ["Cu", "6h", 0.5038, 0.2951, 0.25], ["Sb", "6h", 0.1069, 0.7444, 0.25]]}}, "notes_on_the_results": {"notes": ["The relaxed crystal is itself among the listed phases, one from the Materials Project, and the Materials Project or the COD lists a sample in its space group.", "No lower state came from starting with parallel spins."]}, "run_times": {"relaxation_and_ground_state": ["The learned potential PET-MAD, first guess at the structure, which DFT may not use (26 atoms): 14 s on 4 vCPUs (AMD EPYC).", "r²SCAN single point, 2 runs (26 atoms): 21 s (128 k-points, light settings) and 1.7 min (54 k-points, spin-polarised) on 4 vCPUs.", "r²SCAN single point, 3 runs (26 atoms): from 12 s (128 k-points, spin-polarised, light settings) to 21 s (300 k-points) on 16 vCPUs (AMD EPYC), summing to 47 s.", "r²SCAN relaxation (26 atoms, 144 k-points, 6 steps): 20 s on 16 vCPUs (AMD EPYC).", "r²SCAN single point with band energies (26 atoms, 144 k-points, bands at 109 k-points): 30 s on 16 vCPUs (AMD EPYC).", "r²SCAN single point with density of states (26 atoms, 63 k-points, 504-point k-mesh for the density of states): 22 s on 16 vCPUs (AMD EPYC).", "r²SCAN+SOC single point with density of states (26 atoms, 63 k-points, 504-point k-mesh for the density of states): 5 s on one H100 GPU.", "Together these used 41 vCPU-minutes and 5 s of an H100."]}}